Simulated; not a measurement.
{"formula": "Cs3TiS3", "space_group": "P2_1/c", "property": "relaxed structure and formation energy", "method": {"name": "r²SCAN+rVV10", "program": "dft"}, "notes": ["A learned potential took the relaxation's first steps, and DFT finished it. No distortion of lower symmetry was looked for, except any that an order of spins or orbitals brings, so the crystal may be unstable against one.", "The hull is built from a list of measured and predicted phases of these elements, in the same method. Most of those were relaxed by a learned potential and then loosely by DFT, which in a few left the potential's cell as it was.", "In our tests the cohesive energies of 22 transition metals missed by 0.4 eV per atom on average, and a compound carries its elements' errors in proportion.", "A label such as Cs1 counts that element's sites, in the structure's order.", "The formation energy is relative to bcc Cs, ω-Ti (lower in r²SCAN+rVV10 than its usual form) and orthorhombic S₈.", "Our list of phases has no other structure of this formula, so none was compared."], "caution": "Some of these results are doubtful; see the notes after them.", "structure": {"cell": {"a": 8.199, "b": 13.514, "c": 10.59, "beta": 125.95}, "sites": [["Cs", "4e", 0.0973, 0.1414, 0.4954], ["Cs", "4e", 0.137, 0.078, 0.885], ["Cs", "4e", 0.369, 0.685, 0.5691], ["Ti", "4e", 0.4402, 0.0533, 0.3562], ["S", "4e", 0.1539, 0.1503, 0.2076], ["S", "4e", 0.3648, 0.6092, 0.8847], ["S", "4e", 0.386, 0.5515, 0.2533]], "relaxed_in": "r²SCAN+rVV10", "before_relaxation": {"source": "a calculated one from the Alexandria database", "space_group": "P2_1/c", "cell": {"a": 8.453, "b": 13.936, "c": 10.96, "beta": 127.57}, "sites": [["Cs", "4e", 0.1009, 0.1441, 0.4804], ["Cs", "4e", 0.1416, 0.0668, 0.8889], ["Cs", "4e", 0.3666, 0.6968, 0.584], ["Ti", "4e", 0.4426, 0.0494, 0.3567], ["S", "4e", 0.1625, 0.1473, 0.2013], ["S", "4e", 0.3622, 0.6068, 0.8873], ["S", "4e", 0.3803, 0.541, 0.2412]]}}, "values": {"formation_energy_eV_per_atom": -1.551, "energy_above_hull_meV_per_atom": 0, "cohesive_energy_eV_per_atom": 3.9, "band_gap_eV": 0.81, "gap_is_direct": false, "least_direct_gap_eV": 0.83, "density_g_per_cm3": 3.8, "volume_Å3_per_atom": 33.92, "magnetic_order": "none", "dimensions_of_bonding": 3, "is_polar": false, "nearest_neighbours_Å": {"Ti–S": 2.31, "Cs–S": 3.34}, "neighbours": {"Cs1": "5 S at 3.34 to 3.83 Å [2 more S at 4.55 to 4.67 Å]", "Cs2": "6 S (5 at 3.39 to 3.66 and 1 at 4.16 Å), 4 Cs (1 at 3.96, 2 at 4.04 and 1 at 4.05 Å) and 1 Ti at 4.08 Å", "Cs3": "7 S at 3.39 to 4.02 Å, 1 Ti at 3.76 Å and 4 Cs at 3.96 to 4.19 Å", "Ti": "4 S (1 at 2.31, 1 at 2.32 and 2 at 2.35 Å) and 1 Ti at 2.97 Å [TiS₄ tetrahedron, angles 102 to 113°]", "S1 and S3": "1 Ti at 2.31 to 2.32 Å and 7 Cs at 3.34 to 4.16 Å", "S2": "2 Ti at 2.35 Å (78° apart) and 4 Cs (2 at 3.39, 1 at 3.51 and 1 at 3.83 Å)"}, "lowest_mixture_of_other_formulas": [{"formula": "Cs4TiS4", "space_group": "P4_2/nmc", "share_of_atoms": 0.857, "formation_energy_eV_per_atom": -1.584, "structure_is_from": "Alexandria"}, {"formula": "Cs2S", "space_group": "Pnma", "share_of_atoms": 0.071, "formation_energy_eV_per_atom": -1.279, "structure_is_from": "the Materials Project"}, {"formula": "Ti2S", "space_group": "Pnnm", "share_of_atoms": 0.071, "formation_energy_eV_per_atom": -1.248, "structure_is_from": "the Materials Project"}], "energy_above_that_mixture_meV_per_atom": -12}, "notes_on_the_results": {"notes": ["Through its 4 S, Ti shares an edge with 1 Ti. That count leaves out Cs.", "No lower state came from starting with parallel or opposed spins. The first, coarse run had moments, which died in the relaxation.", "The band gap is indirect, from Γ to a point near k = (0.15, 0.04, 0.2). At their nearest, the two edges' k-points lie 0.26 Å⁻¹ apart. The least direct gap lies at a point near k = (0.13, 0.03, 0.19). Here k is in the reciprocal axes of the conventional cell.", "At its size, the gap in r²SCAN+rVV10 is typically 20 to 40% too narrow, by our tests, and can be under half the real one."], "on_the_method": {"known_error": "On compounds with a large volume per atom in our tests, it missed measured formation enthalpies by 0.06 eV per atom and volumes by 1.7% on average. Its competing phases and elements may have used any of our builds. Put on one zero, their energies agreed within 0.13 meV per atom in nine of ten, but about one magnetic run in fifty ended in another state."}}, "run_times": {"relaxation_and_ground_state": ["The learned potential PET-MAD, first guess at the structure, which DFT may not use (28 atoms): 14 s on 4 vCPUs (AMD EPYC).", "r²SCAN+rVV10 single point, 5 runs (28 atoms): from 10 s (12 k-points, light settings) to 56 s (64 k-points) on 16 vCPUs (Intel Xeon), summing to 2.6 min.", "r²SCAN+rVV10 relaxation, 2 runs (28 atoms, 24 k-points, spin-polarised): 53 s (6 steps) and 96 s (7 steps) on 16 vCPUs (Intel Xeon).", "r²SCAN+rVV10 single point with band energies, 3 runs (28 atoms, 36 k-points): from 45 s (bands at 21 k-points) to 71 s (bands at 15 k-points) on 16 vCPUs (Intel Xeon), summing to 2.9 min.", "Together these used 2.1 vCPU-hours."]}}